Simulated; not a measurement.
{"formula": "Ba2IrF8", "space_group": "C2/m", "property": "electric field gradients and quadrupole couplings", "method": {"name": "r²SCAN", "program": "dft", "known_error": "These runs use the DFT code's usual PAW data, as the ground state did."}, "notes": ["The gradients are for atoms at rest. Vzz is the tensor's principal value of largest size. A coupling is the size of eQVzz/h, for the isotope's tabulated quadrupole moment Q (Stone, IAEA, INDC(NDS)-0833, 2021). A site's number counts its element's sites in the structure's order.", "Spin–orbit coupling is left out, which can move the gradients at and beside Ir. In our tests it moved some heavy elements' by next to nothing, and Bi's in Bi₂Se₃ by over half.", "The gradients are those of the magnetic state, whose order, uneven filling of the orbitals or slight distortion can give a site a gradient or an asymmetry that the structure's symmetry forbids. Where it makes a site's atoms differ, the largest is given. An NQR line leaves out the hyperfine field of that order, which would split it.", "The gradient at Ir depends on how its open d shell is filled, which spin–orbit coupling, left out here, can change. In our tests on four salts of Fe with nearly degenerate d orbitals, the splittings were mostly 1.6 to 3 times too large.", "The remaining notes are on the crystal's structure and ground state.", "The magnetic orders were compared without spin–orbit coupling, which is strong on Ir, and can change which is lowest.", "r²SCAN can choose the wrong magnetic order, or give one to a crystal that really has none."], "caution": "The crystal's structure or ground state is in some doubt; see the notes after the results.", "values": {"sites": {"Ba": {"Vzz_1e21_V_per_m2": 13.8, "asymmetry": 0.14, "isotope": "137Ba", "quadrupole_coupling_size_MHz": 78.7, "highest_NQR_line_MHz": 39.5}, "Ir": {"Vzz_1e21_V_per_m2": -38.9, "asymmetry": 0.61, "Vzz_axis": "at 87° to its shortest bond (to F)", "isotope": "191Ir", "quadrupole_coupling_size_MHz": 767, "highest_NQR_line_MHz": 406}, "F1": {"Vzz_1e21_V_per_m2": 16.5, "asymmetry": 0.57}, "F2": {"Vzz_1e21_V_per_m2": 0.54, "asymmetry": 0.51}, "F3": {"Vzz_1e21_V_per_m2": 17.2, "asymmetry": 0.05}}}, "structure": {"cell": {"a": 10.709, "b": 8.011, "c": 4.929, "beta": 109.76}, "sites": [["Ba", "4i", 0.3355, 0, 0.6393], ["Ir", "2a", 0, 0, 0], ["F", "4i", 0.1099, 0, 0.765], ["F", "4i", 0.411, 0, 0.1932], ["F", "8j", 0.1195, 0.1693, 0.2427]], "relaxed_in": "r²SCAN", "starting_structure": "a calculated one from the Alexandria database"}, "ground_state": {"method": "r²SCAN", "program": "dft", "energy_above_hull_meV_per_atom": 49, "magnetic_order": "antiferromagnetic"}, "notes_on_the_results": {"notes": ["By Löwdin's projections in the DFT code, Ir's d orbitals hold 6.71 electrons, and dxy + dx²−y² − (dxz + dyz)/2 − dz² is +0.31, with z along the axis of Vzz. These counts move charge from anions to cations, so they compare only between sites with like neighbours, and to about 0.03 electron. A positive imbalance makes Vzz more positive, but uneven p orbitals, which aren't counted, often outweigh it.", "The gradient at Ir is less sure than the known error says.", "The remaining notes are on the crystal's structure and ground state.", "Without a U, the gap in r²SCAN of a compound with moments on an open d shell can be several times too narrow.", "We don't give the band gap with spin–orbit coupling, which is in doubt."]}, "run_times": {"this_property": ["r²SCAN single point with electric field gradients (22 atoms, 112 k-points, spin-polarised): 33 s on 16 vCPUs (Intel Xeon).", "r²SCAN single point (22 atoms, 112 k-points, spin-polarised): 49 s on 16 vCPUs (AMD EPYC).", "Together these used 22 vCPU-minutes."]}}